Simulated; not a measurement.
{"formula": "K2SrCr2O8", "space_group": "R-3m", "property": "large polarons", "method": {"name": "r²SCAN, by Fröhlich's model and Feynman's solution of it, from the band masses, the Born charges and the vibrations at Γ", "program": "dft", "known_error": "In our tests on six simple semiconductors and halides, the electrons' coupling lay within 20% of the value that follows from measurements in five (listed by Devreese, arXiv:cond-mat/0004497) and was half of it in CuCl (whose measured phonon we took from memory), and holes, edges of d or f bands and compounds of Pb, Bi or Po weren't tested."}, "notes": ["Masses are in electron masses, at the polar phonons' energy from each band edge, and α is the Fröhlich coupling. The model leaves out short-range forces, which can trap a carrier whatever its α.", "Here k is in the reciprocal vectors of the cell that is given.", "The remaining notes are on the crystal's structure and ground state.", "In a chromate or an alkali metal's vanadate, the gap in r²SCAN can be too wide, as four were by 15 to 23% in our tests."], "caution": "Some of these results are doubtful; see the notes after them.", "structure": {"cell": {"a": 5.641, "c": 21.059}, "sites": [["K", "6c", 0, 0, 0.1986], ["Sr", "3a", 0, 0, 0], ["Cr", "6c", 0, 0, 0.4011], ["O", "6c", 0, 0, 0.3238], ["O", "18h", 0.1591, 0.8409, 0.5735]], "relaxed_in": "r²SCAN", "starting_structure": "a calculated one from the Materials Cloud three-dimensional crystals database, as copied in the data set Massive Atomic Diversity"}, "values": {"electron_frohlich_coupling": null, "electron_polaron_binding_meV": null, "electron_polaron_mass_m_e": null, "hole_frohlich_coupling": null, "hole_polaron_binding_meV": null, "hole_polaron_mass_m_e": null, "mean_longitudinal_polar_phonon_meV": null}, "ground_state": {"method": "r²SCAN", "program": "dft", "energy_above_hull_meV_per_atom": 0, "magnetic_order": "none"}, "notes_on_the_results": {"notes": ["A vibration at Γ is imaginary, at 53i cm⁻¹, so the crystal would distort. That vibration's kinetic energy is 52% O and 43% Sr.", "ε∞ is 3.05. What follows is for the undistorted crystal, and leaves out any vibration that stays imaginary with the long wave's own field. By the others, 1/ε∞ − 1/ε₀, as a mean over directions, is 0.192. The longitudinal polar modes that screen most lie between 21 and 123 meV. One mean stands for them only roughly. Of all this, only ε∞ counts as a value.", "Electrons, at the zone-boundary point k = (0.5, 0, 0.5): the conductivity mass is 3.3, and α uses ⟨√m⟩² = 3.4. Summed over the polar modes, α is 7.14, and with a mean phonon of 38 meV the length √(ħ/2mω) is 5.5 Å. The polaron is bound by 313 meV, and its mass is 73. The polaron's binding and mass are unsure, since so strongly coupled a carrier may well trap itself and hop, which a large polaron's model doesn't describe. None of these numbers for the electrons counts as a value, since the crystal would distort.", "Holes, at Γ: the conductivity mass is 2.8, and α uses ⟨√m⟩² = 3.4. Summed over the polar modes, α is 6.97, and with a mean phonon of 38 meV the length √(ħ/2mω) is 5.4 Å. The polaron is bound by 306 meV, and its mass is 250. With the band's anisotropy, the coupling is taken to add to the polaron's mass as α = 9.55 would in a round band. By direction and band, the masses run from about 1.9 to 19 or more, so one mass stands for them only roughly. The polaron's binding and mass are unsure, since so strongly coupled a carrier may well trap itself and hop, which a large polaron's model doesn't describe. None of these numbers for the holes counts as a value, since the crystal would distort."]}, "run_times": {"this_property": ["r²SCAN DFPT Γ-point phonons, permittivity and Born charges with their ground state (13 atoms, 4×4×4 k-mesh, further k-points of its own for the field's response): 21 s on 16 vCPUs (AMD EPYC).", "r²SCAN single point with band energies (13 atoms, 4×4×4 k-mesh, bands at 98 k-points): 7 s on 16 vCPUs (AMD EPYC).", "r²SCAN single point with band energies (13 atoms, 4×4×4 k-mesh, bands at 56 k-points): 12 s on 4 vCPUs (AMD EPYC).", "Together these used 8.3 vCPU-minutes."]}}